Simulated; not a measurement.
{"series": "Hf through openings in monolayer 1H-TaS₂", "what_changes": "the opening", "about": "These values are gathered from the members' own records, and the series may have further members that aren't given here. A pair of members is compared in the methods that have both. The methods disagree on it if two put it in opposite orders, each by more than any stated margin, and it's otherwise too close to tell if one is within that margin. Signs are counted likewise. A percentage is null where the mean size is within the margin. Agreement between methods doesn't show that they're right.", "quantities": [{"quantity": "the barrier for one neutral atom to pass through, from where it lands on the upper face (0 where it falls into the opening; a low one can hide a deep trap, as it leaves out the energy to get away), in eV", "methods_and_checks": ["Plane-wave PAW DFT in our DFT code, on a neutral, free-standing sheet. r²SCAN+rVV10 (in TaS₂ and NbS₂, rev-vdW-DF2) relaxed the minima and paths, which the learned potential PET-MAD-S 1.6 proposed, and the other functionals are single points at its structures. The barriers are unchecked, as we found no measured one for a metal's passage through a known opening. Against related measurements, mostly on supported sheets or bulk crystals, r²SCAN+rVV10 missed two of our marks. Taking a top under the free atom's energy plus 0.3 eV as passable, it gave 4 of 5 reported outcomes (3 of them inferred with DFT's help), but not the only one that was blocked, Au at bilayer silica. For K on graphene it gave a binding 46% (0.46 eV) stronger, and a height just over 7% lower, than those on graphite, against marks of 25% and 7%. It met our marks on 6 bond lengths in graphene's holes (1.2% off on average; 4 are EXAFS fits of N-doped carbon powders) and on adatoms' sites and magnetism (5 of 6 right, but not Co's site). The search can miss a lower path or minimum. A second one, with other random starts and twice the effort, moved 5 of 58 random cases' barriers by over 0.1 eV: one down by 0.4 eV (53%), and four up by 8 to 14%. Another learned potential led DFT to a barrier over 0.1 eV lower in 2 of 27 (by 4 to 5%), and to such a deeper minimum in 1 of 28 (by 7% of its binding). Cells about twice as large moved 10 barriers by 0.05 eV on average (1.5% of their mean, but 45% of the smallest), and their binding energies by up to 7%, though the cases that depend most on the k-mesh weren't among them. In 4 cases VASP, on the same structures, differed by up to 0.02 eV in the barrier (at most 8%) and up to 0.13 eV in the binding energy (29% of that one)."], "members": [{"member": "O in place of one S of the upper face", "rev-vdW-DF2": 3.3, "r²SCAN+rVV10": 3.35, "RPBE": 2.88}, {"member": "no defect", "rev-vdW-DF2": 3.54, "r²SCAN+rVV10": 3.75, "RPBE": 3.54}, {"member": "one S vacancy in the upper face", "rev-vdW-DF2": 2.3, "r²SCAN+rVV10": 2.09, "RPBE": 2.13}, {"member": "one Ta vacancy", "note": "A trap lies on the path, out of which the atom has to climb about 3.9 eV in rev-vdW-DF2, more than the barrier from above. In rev-vdW-DF2 the opening holds the atom 5.4 eV more tightly than the perfect sheet does, so getting away costs more than passing.", "rev-vdW-DF2": 0.02, "r²SCAN+rVV10": 0.03, "RPBE": 0.03}, {"member": "two S vacancies, one in each face and as close as they can be", "rev-vdW-DF2": 2.22, "r²SCAN+rVV10": 2.21, "RPBE": 2.41}], "agreement": {"margin": 0.1, "all methods": {"on_each_member's_sign": {"agree": 4, "disagree": 0, "too_close_to_tell": 1}, "on_each_pair's_order": {"agree": 9, "disagree": 0, "too_close_to_tell": 1}}, "r²SCAN+rVV10 against rev-vdW-DF2": {"on_each_member's_sign": {"agree": 4, "disagree": 0, "too_close_to_tell": 1}, "on_each_pair's_order": {"agree": 9, "disagree": 0, "too_close_to_tell": 1}, "mean_difference": 0.01, "mean_absolute_difference_as_percent_of_the_mean_size": 4.3, "mean_absolute_difference_in_changes_between_members_as_percent_of_their_mean_size": 11.1}, "RPBE against rev-vdW-DF2": {"on_each_member's_sign": {"agree": 4, "disagree": 0, "too_close_to_tell": 1}, "on_each_pair's_order": {"agree": 9, "disagree": 0, "too_close_to_tell": 1}, "mean_difference": -0.078, "mean_absolute_difference_as_percent_of_the_mean_size": 6.9, "mean_absolute_difference_in_changes_between_members_as_percent_of_their_mean_size": 17.2}}}, {"quantity": "the atom's binding energy in the deepest minimum that was found at the opening with the sheet's atoms in their places, from the free atom (positive where it binds), in eV", "methods_and_checks": ["Plane-wave PAW DFT in our DFT code, on a neutral, free-standing sheet. r²SCAN+rVV10 (in TaS₂ and NbS₂, rev-vdW-DF2) relaxed the minima and paths, which the learned potential PET-MAD-S 1.6 proposed, and the other functionals are single points at its structures. The barriers are unchecked, as we found no measured one for a metal's passage through a known opening. Against related measurements, mostly on supported sheets or bulk crystals, r²SCAN+rVV10 missed two of our marks. Taking a top under the free atom's energy plus 0.3 eV as passable, it gave 4 of 5 reported outcomes (3 of them inferred with DFT's help), but not the only one that was blocked, Au at bilayer silica. For K on graphene it gave a binding 46% (0.46 eV) stronger, and a height just over 7% lower, than those on graphite, against marks of 25% and 7%. It met our marks on 6 bond lengths in graphene's holes (1.2% off on average; 4 are EXAFS fits of N-doped carbon powders) and on adatoms' sites and magnetism (5 of 6 right, but not Co's site). The search can miss a lower path or minimum. A second one, with other random starts and twice the effort, moved 5 of 58 random cases' barriers by over 0.1 eV: one down by 0.4 eV (53%), and four up by 8 to 14%. Another learned potential led DFT to a barrier over 0.1 eV lower in 2 of 27 (by 4 to 5%), and to such a deeper minimum in 1 of 28 (by 7% of its binding). Cells about twice as large moved 10 barriers by 0.05 eV on average (1.5% of their mean, but 45% of the smallest), and their binding energies by up to 7%, though the cases that depend most on the k-mesh weren't among them. In 4 cases VASP, on the same structures, differed by up to 0.02 eV in the barrier (at most 8%) and up to 0.13 eV in the binding energy (29% of that one)."], "members": [{"member": "O in place of one S of the upper face", "rev-vdW-DF2": 7.7, "r²SCAN+rVV10": 7.74, "RPBE": 6.8}, {"member": "no defect", "rev-vdW-DF2": 7.15, "r²SCAN+rVV10": 7.02, "RPBE": 6.29}, {"member": "one S vacancy in the upper face", "rev-vdW-DF2": 6.58, "r²SCAN+rVV10": 6.59, "RPBE": 5.87}, {"member": "one Ta vacancy", "rev-vdW-DF2": 12.58, "r²SCAN+rVV10": 13.29, "RPBE": 11.8}, {"member": "two S vacancies, one in each face and as close as they can be", "rev-vdW-DF2": 7.05, "r²SCAN+rVV10": 7.17, "RPBE": 6.24}], "agreement": {"margin": 0.1, "all methods": {"on_each_member's_sign": {"agree": 5, "disagree": 0}, "on_each_pair's_order": {"agree": 9, "disagree": 0, "too_close_to_tell": 1}}, "r²SCAN+rVV10 against rev-vdW-DF2": {"on_each_member's_sign": {"agree": 5, "disagree": 0}, "on_each_pair's_order": {"agree": 9, "disagree": 0, "too_close_to_tell": 1}, "mean_difference": 0.15, "mean_absolute_difference_as_percent_of_the_mean_size": 2.5, "mean_absolute_difference_in_changes_between_members_as_percent_of_their_mean_size": 14.2}, "RPBE against rev-vdW-DF2": {"on_each_member's_sign": {"agree": 5, "disagree": 0}, "on_each_pair's_order": {"agree": 9, "disagree": 0, "too_close_to_tell": 1}, "mean_difference": -0.812, "mean_absolute_difference_as_percent_of_the_mean_size": 9.9, "mean_absolute_difference_in_changes_between_members_as_percent_of_their_mean_size": 3.6}}}]}